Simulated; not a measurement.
{"formula": "TbPd2Ge2", "space_group": "I4/mmm", "property": "shifts of the vibrations at Γ with pressure", "method": {"name": "harmonic modes at Γ, from force constants by perturbation theory in r²SCAN, in cells with 2% less and more volume, with the shape and atoms relaxed", "program": "Our DFT code, with our own scripts for the modes and their slopes", "known_error": "In our only test on a metal, Sb, the slope was nearly twice the measured one, while in 14 insulators without moments, half of 62 measured slopes, all under 10 cm⁻¹ per GPa, were met within 0.4."}, "notes": ["A Grüneisen parameter is −d ln ν/d ln V, and a slope is that times the frequency over the bulk modulus, both at zero pressure and 0 K.", "In our tests, two codes' Grüneisen parameters differed by up to 0.15 for lines above 170 cm⁻¹, and mostly by up to 0.4 for those from 90 to 150, and none under 90 was compared. For a line near 90 cm⁻¹ that pressure softens fast, they were −5.9 and −4.4.", "In our tests on 20 non-magnetic metals in r²SCAN, 1.5 times the k-points along each axis changed the highest line's Grüneisen parameter by 3% or less in 18, and by 10 and 14% in the other two.", "The k-points can move a metal's low modes far: in our tests a denser mesh raised one by half in one metal, and made a large imaginary one real in another.", "Our tests of these vibrations against measurement had no crystal with a partly filled 4f shell in the core.", "The remaining notes are on the crystal's structure and ground state.", "Tb is calculated as trivalent, with its 4f electrons held in the core, so their moment and levels are left out. Its PAW file is pslibrary's, regenerated with an added f projector that was set by agreement with VASP."], "caution": "Some of these results are doubtful; see the notes after them.", "structure": {"cell": {"a": 4.235, "c": 10.141}, "sites": [["Tb", "2a", 0, 0, 0], ["Pd", "4d", 0, 0.5, 0.25], ["Ge", "4e", 0, 0, 0.3807]], "relaxed_in": "r²SCAN", "starting_structure": "a calculated one from the Materials Project"}, "values": {"highest_mode_slope_cm-1_per_GPa": 4.7, "highest_mode_gruneisen_parameter": 2.17, "least_gruneisen_parameter_of_modes_from_50_cm-1": 1.81, "modes": [{"frequency_cm-1": 79, "symmetry": "Eg", "allowed_in": "Raman", "gruneisen_parameter": 3.4, "slope_cm-1_per_GPa": 2.1, "kinetic_energy_and_motion": "Pd 60%, Ge 40%"}, {"frequency_cm-1": 95, "symmetry": "Eu", "allowed_in": "infrared", "gruneisen_parameter": 3.0, "slope_cm-1_per_GPa": 2.3, "kinetic_energy_and_motion": "Tb 68%, Pd 27%"}, {"frequency_cm-1": 100, "symmetry": "B1g", "allowed_in": "Raman", "gruneisen_parameter": 2.2, "slope_cm-1_per_GPa": 1.8, "kinetic_energy_and_motion": "Pd 100%"}, {"frequency_cm-1": 102, "symmetry": "A2u", "allowed_in": "infrared", "gruneisen_parameter": 2.7, "slope_cm-1_per_GPa": 2.2, "kinetic_energy_and_motion": "Tb 69%, Pd 16%"}, {"frequency_cm-1": 186, "symmetry": "A2u", "allowed_in": "infrared", "gruneisen_parameter": 1.84, "slope_cm-1_per_GPa": 2.8, "kinetic_energy_and_motion": "Ge 57%, Pd 42%; stretches Pd–Ge"}, {"frequency_cm-1": 203, "symmetry": "Eu", "allowed_in": "infrared", "gruneisen_parameter": 1.81, "slope_cm-1_per_GPa": 3.0, "kinetic_energy_and_motion": "Ge 67%, Pd 32%; stretches Pd–Ge"}, {"frequency_cm-1": 212, "symmetry": "Eg", "allowed_in": "Raman", "gruneisen_parameter": 1.88, "slope_cm-1_per_GPa": 3.2, "kinetic_energy_and_motion": "Ge 60%, Pd 40%; stretches Pd–Ge"}, {"frequency_cm-1": 265, "symmetry": "A1g", "allowed_in": "Raman", "gruneisen_parameter": 2.17, "slope_cm-1_per_GPa": 4.7, "kinetic_energy_and_motion": "Ge 100%; stretches Ge–Ge and Pd–Ge"}], "bulk_modulus_GPa": 123, "percent_change_of_axes_for_1_percent_of_volume": {"a": 0.41, "c": 0.18}}, "ground_state": {"method": "r²SCAN", "program": "our DFT code", "energy_above_hull_meV_per_atom": 0, "magnetic_order_without_4f_moments": "none"}, "notes_on_the_results": {"notes": ["If it's really a metal, free electrons largely hide the infrared lines.", "A separate calculation of its harmonic spectrum, by frozen waves, found no imaginary mode at its own wavevectors.", "The remaining notes are on the crystal's structure and ground state.", "Learned potentials relaxed some other structures of this formula and put them higher, and DFT didn't calculate them, so one may still be lower."]}, "run_times": {"this_property": ["Our DFT code, r²SCAN relaxation in a fixed cell, 5 runs (5 atoms, 972 k-points): from 20 s (1 step) to 26 s (3 steps) on 4 vCPUs (Intel Xeon), summing to 2.0 min.", "Our DFT code, r²SCAN DFPT Γ-point phonons with their ground state, 3 runs (5 atoms, 972 k-points): 57 s to 3.9 min each on 16 vCPUs, summing to 8.1 min.", "Together these used 2.3 vCPU-hours."]}}